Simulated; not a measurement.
{"formula": "Na3Co(CO3)2Cl", "space_group": "Fd-3", "property": "infrared spectrum", "method": {"name": "r²SCAN+U (U = 2.3 eV on Co), from the harmonic vibrations at Γ and the Born charges, with those charges from Berry phases, and with the electronic permittivity in HSE06", "program": "dft", "known_error": "In our tests of r²SCAN on 200 measured infrared and Raman lines of 41 crystals, half of the frequencies were within 1.6% and nine in ten within 7%, soft ones worst, but no intensity was compared with a measurement; none of those tests was on a magnet."}, "notes": ["In our tests HSE06's electronic permittivity was 5% below the measured one in MnO, and 7 to 25% below PBEsol+U's in four oxides.", "By symmetry, the optical modes are 5Ag + 5Eg + 17Tg, seen in Raman spectra alone; 22Tu, seen in infrared spectra alone; and 7Au + 7Eu, seen in neither.", "Only a few kinds of bond are examined in naming a mode's motion, so it may also stretch others.", "The lines are at their harmonic, transverse frequencies. Stability away from Γ wasn't calculated. Intensities are areas, averaged over directions and for a mole of the formula as it's written. A relative one has the largest as 100, and is null where symmetry forbids the line. Only the main shares of the kinetic energy are given.", "The remaining notes are on the crystal's structure and ground state.", "In our tests on oxides, the gap in r²SCAN with a U missed measured ones by 0.5 eV on average, and was about as often too wide as too narrow.", "r²SCAN+U can choose the wrong magnetic order, or give one to a crystal that really has none."], "caution": "The crystal's structure or ground state is in some doubt; see the notes after the results.", "structure": {"origin_choice": 2, "cell": {"a": 13.982}, "sites": [["Na", "48f", 0.4011, 0.125, 0.125], ["Co", "16c", 0, 0, 0], ["C", "32e", 0.2177, 0.2177, 0.2177], ["O", "96g", 0.0172, 0.1025, 0.2753], ["Cl", "16d", 0.5, 0.5, 0.5]], "relaxed_in": "r²SCAN+U (U = 2.3 eV on Co)", "starting_structure": "a measured one from the Crystallography Open Database"}, "values": {"infrared_active_lines": 22, "strongest_line_cm-1": 1421, "its_intensity_km_per_mol": 3825, "total_intensity_km_per_mol": 7651, "highest_polar_longitudinal_frequency_cm-1": 1512, "lines": [{"frequency_cm-1": 60, "symmetry": "Tu", "relative_intensity": 0, "raman_active": false, "kinetic_energy": "Cl 64%"}, {"frequency_cm-1": 93, "symmetry": "Tu", "relative_intensity": 0, "raman_active": false, "kinetic_energy": "O 29%, Cl 26%, Co 25%"}, {"frequency_cm-1": 107, "symmetry": "Au", "relative_intensity": null, "raman_active": false, "kinetic_energy": "Cl 97%"}, {"frequency_cm-1": 111, "symmetry": "Eu", "relative_intensity": null, "raman_active": false, "kinetic_energy": "Cl 41%, Na 22%, O 20%"}, {"frequency_cm-1": 117, "symmetry": "Tg", "relative_intensity": null, "raman_active": true, "kinetic_energy": "O 47%, Na 46%"}, {"frequency_cm-1": 121, "symmetry": "Tu", "relative_intensity": 0, "raman_active": false, "kinetic_energy": "O 34%, Co 32%, Cl 19%"}, {"frequency_cm-1": 122, "symmetry": "Tu", "relative_intensity": 0, "raman_active": false, "kinetic_energy": "Na 40%, O 32%, Cl 20%"}, {"frequency_cm-1": 128, "symmetry": "Eg", "relative_intensity": null, "raman_active": true, "kinetic_energy": "Na 46%, O 44%"}, {"frequency_cm-1": 136, "symmetry": "Au", "relative_intensity": null, "raman_active": false, "kinetic_energy": "Na 42%, Co 35%, O 21%"}, {"frequency_cm-1": 142, "symmetry": "Tu", "relative_intensity": 1, "raman_active": false, "kinetic_energy": "Cl 51%, Co 20%, Na 18%"}, {"frequency_cm-1": 146, "symmetry": "Tg", "relative_intensity": null, "raman_active": true, "kinetic_energy": "Na 49%, O 43%"}, {"frequency_cm-1": 150, "symmetry": "Tg", "relative_intensity": null, "raman_active": true, "kinetic_energy": "Na 70%, O 28%"}, {"frequency_cm-1": 159, "symmetry": "Tu", "relative_intensity": 0, "raman_active": false, "kinetic_energy": "Cl 49%, Na 28%"}, {"frequency_cm-1": 166, "symmetry": "Tu", "relative_intensity": 0, "raman_active": false, "kinetic_energy": "Na 45%, Cl 25%, O 22%"}, {"frequency_cm-1": 169, "symmetry": "Ag", "relative_intensity": null, "raman_active": true, "kinetic_energy": "Na 53%, O 46%"}, {"frequency_cm-1": 172, "symmetry": "Eu", "relative_intensity": null, "raman_active": false, "kinetic_energy": "Cl 49%, Co 39%"}, {"frequency_cm-1": 174, "symmetry": "Tg", "relative_intensity": null, "raman_active": true, "kinetic_energy": "Na 86%"}, {"frequency_cm-1": 176, "symmetry": "Tu", "relative_intensity": 0, "raman_active": false, "kinetic_energy": "Na 41%, Co 34%, O 20%"}, {"frequency_cm-1": 188, "symmetry": "Eu", "relative_intensity": null, "raman_active": false, "kinetic_energy": "Na 64%, O 19%"}, {"frequency_cm-1": 191, "symmetry": "Tu", "relative_intensity": 0, "raman_active": false, "kinetic_energy": "Na 65%, Cl 16%"}, {"frequency_cm-1": 194, "symmetry": "Tg", "relative_intensity": null, "raman_active": true, "kinetic_energy": "Na 68%, O 27%"}, {"frequency_cm-1": 199, "symmetry": "Tu", "relative_intensity": 5, "raman_active": false, "kinetic_energy": "Na 66%, O 25%"}, {"frequency_cm-1": 206, "symmetry": "Eg", "relative_intensity": null, "raman_active": true, "kinetic_energy": "O 66%, Na 32%", "motion": "turns CO₃ groups"}, {"frequency_cm-1": 206, "symmetry": "Tg", "relative_intensity": null, "raman_active": true, "kinetic_energy": "O 77%, Na 22%", "motion": "turns CO₃ groups"}, {"frequency_cm-1": 215, "symmetry": "Tu", "relative_intensity": 9, "raman_active": false, "kinetic_energy": "Na 44%, O 36%"}, {"frequency_cm-1": 219, "symmetry": "Tg", "relative_intensity": null, "raman_active": true, "kinetic_energy": "Na 61%, O 33%"}, {"frequency_cm-1": 222, "symmetry": "Au", "relative_intensity": null, "raman_active": false, "kinetic_energy": "O 61%, Co 20%, C 15%", "motion": "shifts CO₃ groups"}, {"frequency_cm-1": 224, "symmetry": "Tg", "relative_intensity": null, "raman_active": true, "kinetic_energy": "O 52%, Na 42%"}, {"frequency_cm-1": 231, "symmetry": "Ag", "relative_intensity": null, "raman_active": true, "kinetic_energy": "O 60%, Na 28%", "motion": "shifts CO₃ groups"}, {"frequency_cm-1": 241, "symmetry": "Tu", "relative_intensity": 12, "raman_active": false, "kinetic_energy": "O 45%, Na 44%"}, {"frequency_cm-1": 244, "symmetry": "Eg", "relative_intensity": null, "raman_active": true, "kinetic_energy": "O 71%, Na 22%"}, {"frequency_cm-1": 245, "symmetry": "Au", "relative_intensity": null, "raman_active": false, "kinetic_energy": "Na 45%, Co 33%, O 18%"}, {"frequency_cm-1": 252, "symmetry": "Eu", "relative_intensity": null, "raman_active": false, "kinetic_energy": "O 68%"}, {"frequency_cm-1": 253, "symmetry": "Tu", "relative_intensity": 0, "raman_active": false, "kinetic_energy": "O 43%, Na 34%, Co 18%"}, {"frequency_cm-1": 258, "symmetry": "Tg", "relative_intensity": null, "raman_active": true, "kinetic_energy": "O 77%"}, {"frequency_cm-1": 273, "symmetry": "Tg", "relative_intensity": null, "raman_active": true, "kinetic_energy": "O 59%, Na 36%"}, {"frequency_cm-1": 283, "symmetry": "Tu", "relative_intensity": 5, "raman_active": false, "kinetic_energy": "O 70%, Co 19%", "motion": "stretches Co–O"}, {"frequency_cm-1": 295, "symmetry": "Au", "relative_intensity": null, "raman_active": false, "kinetic_energy": "O 77%", "motion": "turns CO₃ groups"}, {"frequency_cm-1": 299, "symmetry": "Tu", "relative_intensity": 0, "raman_active": false, "kinetic_energy": "O 62%, Co 26%", "motion": "stretches Co–O"}, {"frequency_cm-1": 301, "symmetry": "Eu", "relative_intensity": null, "raman_active": false, "kinetic_energy": "O 65%, Co 20%", "motion": "stretches Co–O"}, {"frequency_cm-1": 317, "symmetry": "Ag", "relative_intensity": null, "raman_active": true, "kinetic_energy": "O 71%, Na 19%"}, {"frequency_cm-1": 318, "symmetry": "Tg", "relative_intensity": null, "raman_active": true, "kinetic_energy": "O 85%"}, {"frequency_cm-1": 320, "symmetry": "Tu", "relative_intensity": 6, "raman_active": false, "kinetic_energy": "O 48%, Co 43%", "motion": "stretches Co–O"}, {"frequency_cm-1": 698, "symmetry": "Tg", "relative_intensity": null, "raman_active": true, "kinetic_energy": "O 93%", "motion": "bends CO₃ groups"}, {"frequency_cm-1": 707, "symmetry": "Eg", "relative_intensity": null, "raman_active": true, "kinetic_energy": "O 93%", "motion": "bends CO₃ groups"}, {"frequency_cm-1": 707, "symmetry": "Eu", "relative_intensity": null, "raman_active": false, "kinetic_energy": "O 92%", "motion": "bends CO₃ groups"}, {"frequency_cm-1": 707, "symmetry": "Tu", "relative_intensity": 0, "raman_active": false, "kinetic_energy": "O 92%", "motion": "bends CO₃ groups"}, {"frequency_cm-1": 711, "symmetry": "Tu", "relative_intensity": 0, "raman_active": false, "kinetic_energy": "O 92%", "motion": "bends CO₃ groups"}, {"frequency_cm-1": 712, "symmetry": "Tg", "relative_intensity": null, "raman_active": true, "kinetic_energy": "O 91%", "motion": "bends CO₃ groups"}, {"frequency_cm-1": 858, "symmetry": "Tg", "relative_intensity": null, "raman_active": true, "kinetic_energy": "C 78%, O 22%", "motion": "bends CO₃ groups"}, {"frequency_cm-1": 859, "symmetry": "Tu", "relative_intensity": 3, "raman_active": false, "kinetic_energy": "C 78%, O 22%", "motion": "bends CO₃ groups"}, {"frequency_cm-1": 871, "symmetry": "Au", "relative_intensity": null, "raman_active": false, "kinetic_energy": "C 78%, O 22%", "motion": "bends CO₃ groups"}, {"frequency_cm-1": 872, "symmetry": "Ag", "relative_intensity": null, "raman_active": true, "kinetic_energy": "C 77%, O 23%", "motion": "bends CO₃ groups"}, {"frequency_cm-1": 1096, "symmetry": "Au", "relative_intensity": null, "raman_active": false, "kinetic_energy": "O 100%", "motion": "stretches C–O symmetrically"}, {"frequency_cm-1": 1096, "symmetry": "Tg", "relative_intensity": null, "raman_active": true, "kinetic_energy": "O 100%", "motion": "stretches C–O symmetrically"}, {"frequency_cm-1": 1100, "symmetry": "Tu", "relative_intensity": 0, "raman_active": false, "kinetic_energy": "O 100%", "motion": "stretches C–O symmetrically"}, {"frequency_cm-1": 1105, "symmetry": "Ag", "relative_intensity": null, "raman_active": true, "kinetic_energy": "O 100%", "motion": "stretches C–O symmetrically"}, {"frequency_cm-1": 1397, "symmetry": "Tg", "relative_intensity": null, "raman_active": true, "kinetic_energy": "C 74%, O 26%", "motion": "stretches C–O antisymmetrically"}, {"frequency_cm-1": 1406, "symmetry": "Eg", "relative_intensity": null, "raman_active": true, "kinetic_energy": "C 74%, O 26%", "motion": "stretches C–O antisymmetrically"}, {"frequency_cm-1": 1421, "symmetry": "Tu", "relative_intensity": 100, "raman_active": false, "kinetic_energy": "C 74%, O 26%", "motion": "stretches C–O antisymmetrically"}, {"frequency_cm-1": 1435, "symmetry": "Tu", "relative_intensity": 57, "raman_active": false, "kinetic_energy": "C 73%, O 27%", "motion": "stretches C–O antisymmetrically"}, {"frequency_cm-1": 1460, "symmetry": "Eu", "relative_intensity": null, "raman_active": false, "kinetic_energy": "C 72%, O 27%", "motion": "stretches C–O antisymmetrically"}, {"frequency_cm-1": 1541, "symmetry": "Tg", "relative_intensity": null, "raman_active": true, "kinetic_energy": "C 70%, O 29%", "motion": "stretches C–O antisymmetrically"}]}, "ground_state": {"method": "r²SCAN+U", "program": "dft", "energy_above_hull_meV_per_atom": 0, "magnetic_order": "ferromagnetic", "kind_of_order_is_decided_in_this_method": false}, "notes_on_the_results": {"notes": ["The Born charges, as means over directions and each element's atoms, are 1.10 for Na, 2.29 for Co, 2.25 for C, −1.51 for O and −1.02 for Cl. A line's dipole needn't follow from the mean Born charges, since their principal values run from 2.00 to 2.87 for Co, from 0.19 to 3.28 for C and from −2.69 to −0.79 for O. A flat surface's strongest phonon polariton, at which the permittivity is −1, lies at 1487 cm⁻¹.", "The remaining notes are on the crystal's structure and ground state.", "The magnetic order is undecided, since the lowest states are too close to rank with confidence."]}, "run_times": {"this_property": ["r²SCAN+U finite-difference Γ-point phonons with their ground state (52 atoms, 16 k-points, spin-polarised): 10 min on 16 vCPUs (AMD EPYC).", "r²SCAN+U single point with Berry-phase polarisation, 15 runs (52 atoms, 3×3×3 k-mesh, spin-polarised): 10 s to 2.1 min each on 16 vCPUs (AMD EPYC), summing to 17 min.", "HSE06 single point (52 atoms, 2×2×2 k-mesh, spin-polarised): 6.6 min on 16 vCPUs (AMD EPYC).", "HSE06 DFPT permittivity and Born charges with their ground state (52 atoms, 2×2×2 k-mesh, further k-points of its own for the field's response, spin-polarised): 5.5 min on 32 vCPUs (AMD EPYC).", "Together these used 12 vCPU-hours."]}}